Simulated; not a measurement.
{"material": "amorphous Zn₅₀Ge₃₀W₂₀ oxide", "nominal_atomic_percent": {"Ge": 11.11, "O": 62.96, "W": 7.41, "Zn": 18.52}, "how_its_cells_were_made": "The learned potential PET-MAD-S 1.6 cooled 6 melts of about 99 atoms (starting temperature 3000 to 3500 K) at 67 to 76 K/ps, with its pressure corrected to DFT's, to 45% of their starting temperature, and then to 300 K in a few ps. VASP, in r²SCAN+rVV10 without spin, then relaxed each glass's atoms and volume at 0 K. Springs kept the hot anions from pairing. So fast a quench leaves more disorder than a real glass has, and the composition may really crystallise or unmix.", "cell": "Number 2 of 6. One cell's values scatter about the glass's.", "atoms_in_the_cell": {"Ge": 11, "O": 65, "W": 8, "Zn": 19}, "structure": {"method": "A learned potential's quench, last relaxed in r²SCAN+rVV10 by our DFT code.", "cubic_cell_side_angstrom": 11.198, "positions_angstrom": {"Ge": [[5.73, 3.69, 7.81], [3.35, 1.61, 3.75], [9.67, 9.94, 9.25], [0.15, 3.78, 5.59], [2.87, 4.24, 5.47], [0.57, 8.56, 7.6], [8.11, 10.66, 6.82], [2.65, 10.32, 6.13], [5.0, 6.16, 4.61], [10.99, 0.49, 5.54], [10.69, 6.88, 5.1]], "O": [[9.67, 7.55, 1.62], [0.99, 10.89, 6.53], [3.76, 5.67, 5.77], [0.3, 4.73, 1.28], [9.81, 1.95, 2.39], [6.72, 7.68, 8.81], [5.42, 2.98, 0.46], [8.88, 9.42, 7.77], [5.22, 0.05, 0.32], [7.5, 1.49, 0.02], [0.41, 0.73, 0.58], [9.4, 8.61, 10.37], [7.11, 2.78, 2.71], [7.32, 9.83, 5.53], [0.29, 2.06, 5.02], [6.97, 0.37, 7.78], [2.08, 9.64, 2.47], [9.42, 5.89, 10.57], [7.01, 0.27, 2.34], [11.03, 8.43, 5.98], [9.71, 2.88, 10.82], [1.95, 1.86, 2.76], [9.31, 0.36, 9.68], [7.75, 8.95, 3.05], [0.5, 7.26, 3.7], [2.28, 8.84, 7.39], [3.17, 4.08, 9.92], [7.11, 8.68, 0.39], [0.18, 9.76, 8.87], [11.0, 10.79, 4.0], [8.88, 4.54, 1.72], [0.25, 5.63, 6.06], [6.22, 7.03, 5.46], [1.54, 1.54, 9.12], [5.4, 5.32, 8.23], [10.28, 4.16, 4.05], [9.38, 0.55, 6.23], [8.59, 5.79, 7.69], [4.11, 7.21, 3.53], [7.96, 3.45, 4.75], [6.05, 3.91, 6.04], [1.86, 3.64, 6.76], [3.11, 4.42, 1.68], [10.24, 3.56, 6.95], [3.11, 0.52, 5.04], [4.5, 2.45, 7.9], [2.6, 10.34, 10.43], [7.33, 3.15, 8.29], [4.2, 8.7, 1.37], [5.55, 4.78, 3.67], [0.11, 7.12, 8.49], [6.07, 1.38, 5.14], [1.21, 7.39, 0.4], [0.3, 4.52, 9.59], [4.84, 10.17, 3.58], [1.56, 4.29, 4.32], [3.02, 1.83, 0.24], [9.4, 10.46, 1.28], [9.03, 6.68, 4.8], [4.88, 1.87, 2.86], [3.97, 10.68, 7.26], [2.68, 9.09, 4.86], [4.95, 5.74, 0.06], [3.95, 3.01, 4.78], [4.2, 8.3, 9.97]], "W": [[6.08, 3.04, 4.33], [6.15, 1.28, 1.17], [10.43, 4.47, 10.98], [4.1, 4.21, 0.23], [3.66, 8.97, 3.08], [8.99, 3.41, 3.03], [1.87, 0.78, 10.68], [8.55, 8.91, 1.44]], "Zn": [[3.57, 9.52, 8.71], [7.79, 8.05, 4.78], [0.81, 9.15, 4.0], [7.84, 1.54, 9.16], [8.39, 4.02, 6.75], [10.56, 5.38, 7.88], [1.49, 3.75, 2.47], [6.65, 10.77, 4.04], [2.6, 3.0, 8.41], [6.8, 6.54, 7.24], [2.71, 8.39, 0.07], [9.53, 1.02, 0.38], [8.37, 7.02, 9.36], [11.07, 7.57, 10.35], [5.29, 6.72, 9.61], [5.25, 0.87, 6.94], [5.41, 9.3, 11.13], [0.25, 6.73, 1.91], [0.33, 0.75, 2.58]]}}, "density": {"method": "The volume that VASP's r²SCAN+rVV10 gave after the learned potential's quench.", "known_error": "It was 4% from the measured density (root mean square) in 45 oxide glasses and dense films.", "g_per_cm3": 5.38}, "thermal_conductivity": {"method": "Calculated by the harmonic theory of Allen and Feldman, in r²SCAN+rVV10 without spin, by our plane-wave PAW DFT code. That relaxed the cell's atoms again at its volume, to 0.003 eV/Å, and found its force constants by perturbation theory, at 500 eV and Γ. They were interpolated to 4×4×4 wavevectors, with the long-ranged forces of the Born charges. A mode's diffusivity sums its couplings to the others by the heat flux, and we gave that sum's delta function a Gaussian's standard deviation of 0.98 meV, which is four spacings of the lower half of the modes. The modes have Bose–Einstein statistics, and the structure is frozen at every temperature. Anharmonicity, the long free paths of sound waves, any electrons' heat and a film's interfaces are left out.", "known_error": "It usually reads low, and it failed its check on films. For about 55 bulk oxide glasses at room temperature, it gave a median 0.8 of the measured value, and 0.65 to 1.1 for eight in ten. About a quarter of those were measured as diffusivities, which we multiplied by our own heat capacities. For 19 oxide and nitride films the median was 0.8 too, but that range was 0.5 to 1.6, and it predicted the changes between one laboratory's films no better than assuming none. In–Zn and In–Ga–Zn oxides read 0.45 to 0.75, and no oxide of Hf or Zr could be checked. Other temperatures are nearly unchecked, and the cold values can be much lower still, as Si₃N₄'s was at 100 K.", "at_300_k_w_per_m_k": 0.6, "along_x_y_and_z_at_300_k_w_per_m_k": [0.573, 0.608, 0.619], "by_temperature_w_per_m_k": {"100 K": 0.373, "150 K": 0.469, "200 K": 0.529, "250 K": 0.57, "300 K": 0.6, "400 K": 0.64, "500 K": 0.663, "600 K": 0.678}}, "dielectric_response": {"method": "Perturbation theory in r²SCAN+rVV10 by our DFT code, on a shifted 2×2×2 mesh, with the ions' part from the harmonic modes at Γ. One soft mode can dominate that part in a cell.", "known_error": "These weren't themselves checked against measurements. In 356 oxide cells both constants were a median 2% above those of a method in VASP, whose static constant erred by about 25% against measured oxides. That one was 1.6 to 1.8 times too high for five of nine films with much La or Zr, and only 0.4 to 0.6 of the four highest measured constants, those of Nb₂O₅, SrTa₂O₆, LaLuO₃ and a bismuth borate.", "electronic_dielectric_constant": 3.49, "static_dielectric_constant": 11.0, "mean_born_charges_e": {"Ge": 3.46, "O": -1.84, "W": 4.84, "Zn": 2.25}}, "run_times": ["r²SCAN+rVV10 relaxation, perturbation theory with a field and Allen–Feldman sums in our DFT code (103 atoms): 568 s on 16 vCPUs (AMD EPYC)."]}